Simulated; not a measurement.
{"material": "amorphous SiO₂/largely crystalline HfO₂ with an oxide layer of 50% Al and 50% Ta", "family": "dipole layers between amorphous silica and largely crystalline hafnia", "design": {"dopant": "Ta", "codopant": "Al", "share": 50}, "added_cations_1e14_per_cm2": {"Al": 3.63, "Ta": 3.63}, "method": "Learned potentials made this structure. NEP89 quenched the two films, and PET-MAD relaxed them, and then, with every mass set to 25 u, melted the middle of the stack at 5000 K, held it at 3200 K for 4.5 ps, cooled it to 1400 K in 9 ps and then to 100 K, and relaxed it. r²SCAN at 500 eV (PAW, Γ point, dipole correction) then relaxed it for up to 12 steps, towards 0.12 eV/Å. Atoms tagged 0 stayed where the potentials put them, and those tagged 2 moved as one body. The undoped stacks' and crystalline oxides' values were calculated beforehand in the DFT code, with the same PAW files. A threshold shift is the vacuum step of a blank, which is the same stack with a layer of HfO₂, less this stack's.", "check_against_measurements": "This method missed its check: for six elements, differences between mean shifts were 0.32 V off, where 0.25 was allowed and predicting no change gives 0.44. That supports a large change's direction, and not its size. The other quantities are unchecked. Measured with Al alone, in other stacks: +40 mV for each 10¹⁴/cm² (Suarez-Segovia et al., IEEE Electron Device Letters), and +0.12 V for 0.56 nm of its oxide (Zheng et al., IEEE Transactions on Electron Devices, 2022).", "limits": "There is no silicon channel, gate metal or fixed charge, and the layer was put at the interface by hand. The potentials have no explicit long-range electrostatics. PET-MAD's energies favour large dipoles more than r²SCAN's do, so it probably exaggerates differences between layers. The slab's free faces can set its gap. The melt's height is fixed by an assumed volume for each oxide, which the added thickness mostly repeats.", "note": "This is one small glass. Its step scatters from glass to glass by 0.6 to 1.2 V, depending on the layer, so only the mean of many is a prediction. A state's shares are as the DFT code divides it among the atoms, and another division would give other shares.", "zero_of_the_shifts": "The blank only adds HfO₂ to HfO₂, which should shift nothing, yet its vacuum step lies 0.26 ± 0.05 V from that of the stack with no layer, for an unknown cause. So the zero of these shifts is unsure by about that much, and those from the blank were mostly more negative than the measured ones.", "threshold_shift_of_all_cells_V": {"mean": 0.101, "standard_error": 0.066, "cells": 125, "mean_from_the_stack_with_no_layer": 0.368}, "r2SCAN": {"vacuum_step_hafnia_less_silica_eV": -2.398, "slab_gap_eV": 3.047, "highest_filled_state_shares": {"Si": 0.04, "O": 0.95, "Hf": 0.0, "Ta": 0.0, "Al": 0.01}, "lowest_empty_state_shares": {"Si": 0.01, "O": 0.35, "Hf": 0.06, "Ta": 0.58, "Al": 0.0}, "threshold_shift_V": 1.158, "largest_force_left_eV_per_angstrom": 0.073, "dopants": {"Al": {"effective_coordination_number": 3.83, "oxygen_bond_angstrom": 1.773, "share_of_its_oxygens_on_Si": 0.67, "share_of_its_oxygens_on_Hf": 0.27}, "Ta": {"effective_coordination_number": 4.6, "oxygen_bond_angstrom": 1.921, "share_of_its_oxygens_on_Si": 0.59, "share_of_its_oxygens_on_Hf": 0.29}}, "Si_O_Si_bridges": 38, "oxygens_on_one_Si": 20, "O_O_bonds": 0}, "structure_from_the_learned_potentials": {"cell_angstrom": [10.5, 10.5, 29.0], "elements": "Si Si O O O O Si Si O Si Si Si O O Si O O O O O Si Si Si O Si Si O O Si Si O Si O O O O O Si Si O O O O O O O O O O O Si O Si O O O Si O O O Si O O O O O O O O Si Si O O O O O Hf Hf Hf O O O Hf O O O O O Hf O Hf O Hf O O O O Hf O O Hf O Hf Hf Hf O O Hf Hf O Hf O O O O O Hf O O O O O Hf Hf Hf O Hf O Hf O O O O O O Hf O O O O O Hf O Hf Ta O O Al O Al Ta O O O O O O O O O O O Ta O O Al Al Ta", "tags": "111011101000100000101010100111110001000011100110010010100101111001100101112111111212122221212121122212221112112222121112212121122211112222221121111111111111111111111111", "positions_angstrom": [[0.198, 3.29, 11.59], [8.264, 0.926, 9.226], [2.076, 5.778, 9.605], [2.651, 1.291, 7.203], [3.076, 7.804, 13.437], [6.995, 8.317, 13.229], [2.853, 9.218, 12.569], [8.625, 1.405, 6.093], [8.749, 9.719, 12.594], [2.862, 2.906, 7.133], [1.826, 6.92, 8.486], [10.411, 3.842, 6.044], [5.026, 5.909, 12.92], [6.499, 3.457, 7.366], [7.624, 4.631, 7.411], [4.256, 3.054, 6.212], [7.015, 5.874, 6.587], [8.949, 10.359, 5.671], [6.84, 9.088, 15.959], [7.37, 8.236, 5.545], [10.001, 4.277, 14.294], [3.783, 0.12, 7.24], [2.671, 4.312, 9.949], [3.461, 9.398, 6.209], [7.378, 9.115, 11.802], [7.291, 8.768, 8.751], [8.755, 1.414, 7.736], [7.043, 5.659, 16.264], [7.218, 4.397, 15.314], [7.957, 3.831, 10.176], [6.068, 3.823, 14.236], [5.402, 0.583, 12.795], [2.096, 7.242, 5.34], [6.136, 8.044, 7.861], [7.091, 1.838, 5.607], [5.568, 7.962, 17.832], [9.135, 4.276, 6.956], [0.604, 6.722, 5.827], [6.324, 7.329, 6.398], [3.176, 3.6, 8.592], [8.458, 4.688, 14.308], [1.631, 0.277, 10.113], [7.587, 2.301, 9.838], [7.843, 4.937, 8.974], [9.776, 2.42, 5.461], [7.482, 8.299, 10.369], [1.583, 8.359, 9.163], [1.421, 3.504, 6.626], [3.222, 7.095, 7.663], [1.783, 3.041, 16.276], [3.409, 7.758, 6.185], [8.639, 8.682, 7.792], [5.303, 8.428, 16.238], [4.869, 7.239, 5.676], [3.346, 8.922, 11.044], [10.0, 7.893, 5.562], [8.78, 8.806, 6.144], [0.088, 1.797, 12.098], [7.026, 10.352, 8.999], [6.854, 4.292, 11.331], [4.004, 6.582, 14.021], [0.357, 5.338, 15.201], [3.966, 4.332, 10.964], [5.224, 0.85, 7.016], [3.758, 9.966, 8.701], [9.445, 3.894, 10.751], [0.256, 4.286, 12.89], [0.204, 5.249, 5.207], [0.657, 6.54, 7.444], [2.569, 9.552, 9.748], [5.748, 2.313, 6.494], [9.384, 0.295, 10.175], [3.535, 6.015, 20.044], [5.974, 4.179, 18.236], [7.81, 2.526, 23.788], [0.735, 4.322, 18.338], [7.264, 5.859, 18.288], [2.038, 5.948, 18.636], [4.658, 4.281, 19.69], [1.924, 0.616, 15.228], [5.961, 0.802, 18.126], [2.56, 6.03, 23.782], [9.648, 7.686, 19.725], [10.252, 2.528, 23.731], [6.088, 2.49, 20.126], [7.812, 6.024, 23.783], [2.553, 9.529, 23.785], [10.206, 7.781, 21.774], [8.956, 7.778, 23.361], [4.88, 7.229, 15.256], [6.37, 9.525, 22.26], [0.534, 1.081, 17.739], [8.957, 0.775, 23.363], [0.028, 7.022, 17.942], [7.483, 4.272, 21.971], [5.102, 2.177, 12.452], [8.677, 5.953, 19.954], [3.704, 0.777, 23.361], [4.956, 0.776, 21.776], [7.485, 0.773, 21.975], [2.044, 2.704, 18.336], [4.956, 7.775, 21.774], [3.704, 7.778, 23.358], [3.706, 4.278, 23.362], [9.867, 0.793, 19.584], [6.077, 9.457, 20.067], [3.249, 4.372, 18.148], [1.12, 6.03, 22.255], [7.26, 9.598, 18.407], [6.021, 6.147, 19.971], [6.37, 6.024, 22.26], [7.484, 7.777, 21.973], [4.956, 4.276, 21.778], [10.207, 0.777, 21.775], [0.736, 6.136, 20.194], [10.253, 6.03, 23.728], [2.128, 9.613, 18.31], [8.749, 9.558, 19.901], [3.532, 2.523, 19.813], [2.234, 7.781, 21.966], [2.235, 0.78, 21.969], [0.774, 9.544, 19.781], [6.369, 2.523, 22.261], [7.282, 2.523, 18.355], [1.117, 9.53, 22.256], [0.82, 2.393, 20.048], [4.679, 0.859, 19.654], [10.248, 9.53, 23.73], [1.121, 2.529, 22.258], [2.559, 2.529, 23.786], [8.747, 2.474, 19.877], [4.138, 9.537, 16.285], [8.494, 4.237, 18.133], [9.441, 0.132, 15.219], [4.995, 9.525, 23.728], [8.957, 4.274, 23.358], [5.001, 2.525, 23.734], [5.002, 6.029, 23.734], [7.805, 9.526, 23.793], [2.235, 4.279, 21.971], [8.131, 7.762, 18.254], [9.82, 4.244, 19.707], [10.207, 4.275, 21.772], [4.566, 7.801, 19.69], [5.294, 4.132, 12.282], [3.115, 0.873, 17.853], [3.56, 9.675, 19.825], [6.038, 2.139, 15.017], [6.473, 0.692, 14.08], [3.536, 0.656, 16.024], [0.43, 7.296, 16.169], [4.006, 10.309, 13.165], [1.163, 8.926, 16.559], [9.417, 7.904, 15.066], [2.881, 7.797, 18.441], [4.502, 1.966, 15.654], [6.241, 10.284, 11.657], [2.058, 6.26, 16.553], [8.45, 0.74, 18.046], [3.185, 5.241, 14.457], [7.253, 2.902, 16.127], [1.322, 9.73, 12.547], [0.346, 1.302, 15.789], [1.529, 3.493, 10.706], [10.064, 2.799, 14.966], [2.06, 4.692, 15.647], [0.335, 0.252, 11.307], [8.221, 9.26, 14.455]]}, "structure_after_r2SCAN": {"cell_angstrom": [10.5, 10.5, 29.0], "elements": "Si Si O O O O Si Si O Si Si Si O O Si O O O O O Si Si Si O Si Si O O Si Si O Si O O O O O Si Si O O O O O O O O O O O Si O Si O O O Si O O O Si O O O O O O O O Si Si O O O O O Hf Hf Hf O O O Hf O O O O O Hf O Hf O Hf O O O O Hf O O Hf O Hf Hf Hf O O Hf Hf O Hf O O O O O Hf O O O O O Hf Hf Hf O Hf O Hf O O O O O O Hf O O O O O Hf O Hf Ta O O Al O Al Ta O O O O O O O O O O O Ta O O Al Al Ta", "tags": "111011101000100000101010100111110001000011100110010010100101111001100101112111111212122221212121122212221112112222121112212121122211112222221121111111111111111111111111", "positions_angstrom": [[0.103, 3.277, 11.558], [8.229, 0.951, 9.207], [2.002, 5.781, 9.604], [2.651, 1.291, 7.203], [2.83, 7.838, 13.34], [6.647, 8.404, 13.137], [2.693, 9.248, 12.489], [8.625, 1.405, 6.093], [8.425, 9.804, 12.508], [2.862, 2.906, 7.133], [1.826, 6.92, 8.486], [10.411, 3.842, 6.044], [4.844, 6.001, 12.778], [6.499, 3.457, 7.366], [7.624, 4.631, 7.411], [4.256, 3.054, 6.212], [7.015, 5.874, 6.587], [8.949, 10.359, 5.671], [6.462, 9.238, 15.842], [7.37, 8.236, 5.545], [9.735, 4.397, 14.105], [3.783, 0.12, 7.24], [2.532, 4.29, 9.892], [3.461, 9.398, 6.209], [7.098, 9.149, 11.718], [7.291, 8.768, 8.751], [8.755, 1.414, 7.736], [6.793, 5.808, 16.02], [6.987, 4.528, 15.113], [7.841, 3.815, 10.151], [5.811, 3.932, 14.096], [5.188, 0.629, 12.674], [2.096, 7.242, 5.34], [6.136, 8.044, 7.861], [7.091, 1.838, 5.607], [5.185, 8.017, 17.627], [9.135, 4.276, 6.956], [0.604, 6.722, 5.827], [6.324, 7.329, 6.398], [3.176, 3.6, 8.592], [8.188, 4.809, 14.047], [1.631, 0.331, 10.051], [7.473, 2.293, 9.794], [7.843, 4.937, 8.974], [9.776, 2.42, 5.461], [7.357, 8.281, 10.353], [1.558, 8.375, 9.128], [1.421, 3.504, 6.626], [3.222, 7.095, 7.663], [1.452, 3.177, 16.015], [3.409, 7.758, 6.185], [8.639, 8.682, 7.792], [4.949, 8.531, 16.055], [4.869, 7.239, 5.676], [3.275, 8.943, 11.009], [10.0, 7.893, 5.562], [8.78, 8.806, 6.144], [0.078, 1.803, 12.139], [7.026, 10.352, 8.999], [6.702, 4.313, 11.247], [3.783, 6.624, 13.866], [0.041, 5.478, 15.021], [3.76, 4.325, 10.955], [5.224, 0.85, 7.016], [3.758, 9.966, 8.701], [9.291, 3.822, 10.798], [0.166, 4.341, 12.805], [0.204, 5.249, 5.207], [0.657, 6.54, 7.444], [2.533, 9.573, 9.697], [5.748, 2.313, 6.494], [9.369, 0.372, 10.156], [3.106, 6.167, 19.777], [5.587, 4.362, 17.952], [7.346, 2.696, 23.504], [0.348, 4.479, 18.056], [6.868, 6.052, 18.048], [1.638, 6.114, 18.357], [4.252, 4.453, 19.394], [1.65, 0.764, 14.957], [5.584, 0.975, 17.866], [2.096, 6.201, 23.498], [9.249, 7.866, 19.43], [9.787, 2.699, 23.447], [5.654, 2.673, 19.848], [7.348, 6.195, 23.5], [2.089, 9.7, 23.502], [9.741, 7.952, 21.491], [8.492, 7.948, 23.077], [4.613, 7.286, 15.113], [5.905, 9.696, 21.977], [0.183, 1.22, 17.468], [8.493, 0.945, 23.079], [-0.333, 7.185, 17.657], [7.018, 4.443, 21.688], [4.929, 2.227, 12.385], [8.266, 6.136, 19.68], [3.239, 0.948, 23.077], [4.491, 0.946, 21.493], [7.02, 0.944, 21.691], [1.654, 2.864, 18.066], [4.492, 7.946, 21.49], [3.239, 7.949, 23.074], [3.242, 4.448, 23.079], [9.457, 0.961, 19.306], [5.642, 9.629, 19.79], [2.859, 4.537, 17.85], [0.656, 6.201, 21.971], [6.873, 9.775, 18.154], [5.595, 6.298, 19.73], [5.906, 6.195, 21.976], [7.019, 7.948, 21.689], [4.491, 4.447, 21.494], [9.743, 0.948, 21.492], [0.307, 6.299, 19.91], [9.788, 6.2, 23.444], [1.728, 9.796, 18.039], [8.331, 9.739, 19.648], [3.113, 2.695, 19.538], [1.769, 7.952, 21.683], [1.771, 0.951, 21.686], [0.351, 9.707, 19.503], [5.905, 2.694, 21.977], [6.899, 2.699, 18.106], [0.653, 9.701, 21.972], [0.396, 2.562, 19.772], [4.265, 1.028, 19.358], [9.783, 9.701, 23.447], [0.656, 2.7, 21.974], [2.094, 2.7, 23.503], [8.333, 2.642, 19.617], [3.776, 9.628, 16.096], [8.104, 4.417, 17.888], [9.138, 0.252, 15.03], [4.53, 9.696, 23.445], [8.493, 4.445, 23.075], [4.536, 2.696, 23.451], [4.538, 6.2, 23.45], [7.341, 9.697, 23.51], [1.77, 4.45, 21.688], [7.76, 7.945, 17.982], [9.422, 4.423, 19.42], [9.742, 4.446, 21.489], [4.124, 7.966, 19.431], [5.132, 4.2, 12.188], [2.769, 1.035, 17.584], [3.137, 9.855, 19.56], [5.804, 2.234, 14.815], [6.294, 0.736, 13.951], [3.239, 0.764, 15.76], [0.109, 7.462, 15.893], [3.81, 10.358, 13.12], [0.824, 9.106, 16.281], [9.046, 8.039, 14.91], [2.455, 7.974, 18.208], [4.263, 2.034, 15.417], [5.975, 10.325, 11.511], [1.757, 6.435, 16.294], [8.071, 0.907, 17.777], [2.959, 5.284, 14.271], [7.003, 3.032, 15.924], [1.161, 9.731, 12.424], [0.057, 1.43, 15.513], [1.349, 3.453, 10.556], [9.688, 2.931, 14.793], [1.769, 4.838, 15.437], [0.318, 0.323, 11.214], [7.856, 9.424, 14.321]]}, "run_times": ["melt and quench of 2 cells with the learned potential PET-MAD, 64 runs (168 atoms): 2,241 to 5,120 s each on 4 vCPUs (AMD EPYC, Intel Xeon).", "r²SCAN relaxation, 128 runs (168 atoms): 85 to 1,260 s each on 16 vCPUs (AMD EPYC, Intel Xeon).", "HSE06 single point, 3 runs (168 atoms): 426 to 1,190 s each on 16 vCPUs (AMD EPYC, Intel Xeon)."]}